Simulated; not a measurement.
{"title": "Electromigration: the electrons' wind on Al as it jumps into a vacancy of HfAl", "method": "Plane-wave PAW DFT, at 570 eV with a Fermi–Dirac smearing of 0.1 eV and no spin–orbit coupling, in a cell of 128 sites at the cold lattice. r²SCAN relaxed this named jump's ends, from shaken starts, and its path, by a nudged elastic band of five images that also tried three routes to the side, and searched its start and top for lower electronic states. Other routes through the crystal weren't searched here. On a spline through that band, and with no further relaxation, 21 images (half of them by symmetry) gave self-consistent Hamiltonians on 4×4×4 k-points, which the program projected on s, p and d orbitals on 2×2×2. The highest energy is that of a parabola through the top three. The wind is from our own script, and not from that program. It sets each Hamiltonian into the infinite crystal, solves for the scattered waves at the Fermi level (broadened by 0.06 eV) to all orders, fills them as a current would with one relaxation time for all, and sums their work on the atom and its yielding neighbours. Between images it interpolates the Hamiltonians by a cubic, and takes more points of that wherever the force peaks. PBEsol, RPBE and LAK take the same path, scaled to each one's own volume of the crystal, and start from the same spin state. This is a jump in the bulk, whereas atoms in a thin line mostly move along its boundaries and faces. LAK's energies aren't given.", "our tests": "From cells of 64 sites to ones of 108 or 125, r²SCAN's K changed by 1 to 11% for the own atoms of Al, Cu and Mo, by 9 µΩ·cm (over half of a value near zero) for Rh's, and by 40% for Ni in NiAl. From about 100 sites to twice as many, it changed by 7% for that jump and by 4% for one of Al in CuAl2. Twice as many images changed it by 2% or less for Mn in Cu and Nb in Al3Nb, by 3 and 12 µΩ·cm (17% and nearly all, of values near zero) for Ir in IrAl and Rh in RhSi, and by 6 to 48% for Co in Cu, Rh, Ir, W and Co2Si, whose electronic state seems to switch on the way. A band of 11 images changed it by at most 5% in five crooked jumps, and twice the broadening raised Mo's by 11%. On unrelaxed jumps in PBEsol, a rough second route through the program's own linear response gave the force at the top within about 15% in Cu and Al and 35% in Mo. The single relaxation time is untested, and matters most where electrons and holes nearly cancel.", "lab check": "This method missed its lab check. Against 14 firmly measured effective charges times resistivities, nearly all in noble or simple metals, the main method had the wrong sign in 1 (sodium, whose cold cell distorted), and erred by a factor of 1.7 on average, with a wrong sign counted as tenfold. Against 14 less certain ones it had the wrong sign in 4, and the factor was 3.3. In transition metals its sign was wrong in 3 of 4. Most measurements include the direct force, and laboratories differ severalfold. We found none for Ru, Mo, Rh, Ir, W or a compound.", "host": {"formula": "HfAl", "structure": "CrB type", "space group": "Cmcm (63)", "a, b and c in r²SCAN, Å": [3.251, 10.82, 4.271]}, "jump": {"sites": "from the Al site to another", "length, Å": 4.27, "in units of a, b and c": [0.0, 0.0, 1.0], "its path, in r²SCAN": "With its copies this jump leads only along chains. The path bends 1.2 Å off the straight line."}, "result": {"about": "K is the current's work over the whole jump, divided by the jump's length, the charge e and the current density. It's negative where the atom is pushed along the electrons' flow, towards the anode, and K over the metal's resistivity is the wind's part of this jump's effective charge Z*. The field's direct force isn't in it. An element's measured Z* combines all the jumps that carry it through the crystal, and a solute's also has the flow of vacancies around it.", "the wind's coefficient K, in µΩ·cm, for a current along the jump": {"r²SCAN": -78, "PBEsol": -61, "RPBE": -73, "LAK": -86}, "K with the Fermi level 0.05 eV lower and higher, in r²SCAN": [-82, -74], "direction": "As calculated, with the current along the jump, the wind pushes it along the electrons' flow in each method, and their range is 34% of their mean. K's real sign may be the opposite, since this method often had the wrong sign against the few, uncertain measurements in transition metals. This record's doubts may reach the sign too.", "the size of its mean force at 10 MA/cm², in r²SCAN, eV/µm": 0.078, "the highest energy over the start, with no current, eV": {"r²SCAN": 5.26, "PBEsol": 5.1, "RPBE": 4.81}, "rates": {"about": "The common logarithm of (kT/h) exp(−E/kT), per second, for this jump once the vacancy is there, with the highest energy as E. The prefactor is assumed, so it may be a power of ten or two off. In our tests, larger cells changed such barriers by up to 7%, or by up to about 2.5 powers of ten at 105 °C.", "105 °C": {"r²SCAN": -57.2, "PBEsol": -55.1, "RPBE": -51.2}, "400 °C": {"r²SCAN": -26.2, "PBEsol": -25.0, "RPBE": -22.9}}}, "along the path, in r²SCAN": {"the atom's progress along the jump at each image, Å": [0.02, 0.08, 0.16, 0.28, 0.46, 0.7, 0.97, 1.25, 1.55, 1.84, 2.14, 2.43, 2.73, 3.02, 3.31, 3.58, 3.81, 4.0, 4.12, 4.19, 4.25], "energy at each image, eV": [0.0, 0.17, 0.59, 1.19, 2.01, 2.98, 3.89, 4.58, 5.01, 5.21, 5.26, 5.21, 5.01, 4.58, 3.89, 2.98, 2.01, 1.19, 0.59, 0.17, 0.0], "K in each stretch between images, µΩ·cm (none where the atom advances under 0.08 Å, though the work there counts in the whole)": [null, null, -88, -80, -60, -76, -83, -66, -75, -106, -107, -74, -66, -83, -76, -60, -81, -89, null, null], "its nearest atoms in r²SCAN, Å": {"at the start": ["1 Al at 2.61", "1 Al at 2.63", "5 Hf at 2.88", "2 Hf at 2.99"], "at the top": ["1 Al at 2.33", "1 Hf at 2.63", "1 Al at 2.76"]}, "the whole defect's resistivity, µΩ·cm per at.%": {"by our script, with Ziman's formula, along the jump": {"at the start": 35.6, "at the middle image": 91.1}, "at the start, as a mean over directions": {"by that formula": 30.5, "by the program's own solver, in r²SCAN": 27.6}}}, "series": ["The electrons' wind on the host atoms in conductors for wiring"], "structures, in r²SCAN": {"crystal": {"primitive vectors, Å": [[3.2514, 0.0, 0.0], [0.0, 0.0, 4.271], [1.6257, -5.4098, 0.0]], "atoms, Å": ["Hf 1.6257 -3.6478 1.0678", "Hf 3.2514 -1.762 3.2033", "Al 1.6257 -0.7598 1.0678", "Al 3.2514 -4.6501 3.2033"], "supercell, in primitive vectors": [[-1, 2, 2], [-1, -2, 2], [4, -2, 0]]}, "the jump's two sites, Å": [[1.6257, -0.7598, 1.0678], [1.6257, -0.7598, 5.3388]], "the atom and its nearest at the start, from its first site": ["Al -0.001 0.005 0.024", "Al 0.001 1.464 2.189", "Al -0.001 1.519 -2.13", "Hf 1.62 -0.994 2.18", "Hf -1.621 -0.993 2.182", "Hf 1.621 -1.002 -2.129", "Hf -1.621 -1.003 -2.13", "Hf 0 -2.875 0.014", "Hf 1.619 2.521 0.007", "Hf -1.618 2.522 0.009", "Al -3.226 -0.001 0.015", "Al 3.227 -0.002 0.015", "Al 3.241 1.518 2.149", "Al -3.243 1.519 2.149", "Al -3.245 1.517 -2.13", "Al 3.247 1.517 -2.13", "Al 0 0 -4.269", "Hf -3.245 -2.887 0.009", "Hf 3.246 -2.888 0.01"], "the atom and its nearest at the top, from its first site": ["Al -0.519 1.098 2.136", "Al 1.41 2.409 2.135", "Hf -1.794 -1.2 2.136", "Al -3.255 1.485 2.136", "Hf -1.612 2.585 4.286", "Hf -1.611 2.585 -0.014", "Hf 1.616 -0.86 2.134", "Hf -0.113 4.543 2.137", "Hf 1.682 2.47 4.68", "Hf 1.684 2.47 -0.409", "Al -3.289 -0.01 4.276", "Al -3.288 -0.01 -0.004", "Al 3.64 1.487 2.135", "Hf -3.23 4.387 2.134", "Al -0.161 1.448 6.434", "Al -0.161 1.447 -2.162", "Hf -0.026 -2.865 4.217", "Hf -0.027 -2.866 0.052", "Al 3.338 0.032 4.291", "Al 3.338 0.032 -0.022", "Hf -4.877 -1.031 2.135"]}, "notes_on_the_results": {"doubts": ["Another atom moves 1.7 Å from its site on the way."]}, "run_times": ["r²SCAN relaxation of the perfect crystal (4 atoms): 24 s on 8 vCPUs (AMD EPYC).", "r²SCAN relaxations and nudged elastic band in the DFT code, in which at least one calculation stopped for want of memory (127 atoms): 6,638 s on 16 vCPUs (AMD EPYC).", "r²SCAN relaxations and nudged elastic band in the DFT code (127 atoms): 383 s on one H100.", "r²SCAN single points along a jump, with their models in local orbitals, in the DFT code (127 atoms): 6,535 s on 32 vCPUs (AMD EPYC).", "PBEsol stresses of the perfect crystal, for its volume, in the DFT code (4 atoms): 81 s on 8 vCPUs (AMD EPYC).", "PBEsol single points along a jump, with their models in local orbitals, in the DFT code (127 atoms): 6,127 s on 32 vCPUs (Intel Xeon).", "RPBE stresses of the perfect crystal, for its volume, in the DFT code (4 atoms): 79 s on 8 vCPUs (AMD EPYC).", "RPBE single points along a jump, with their models in local orbitals, in the DFT code (127 atoms): 6,856 s on 32 vCPUs (Intel Xeon).", "LAK stresses of the perfect crystal, for its volume, in the DFT code (4 atoms): 68 s on 8 vCPUs (AMD EPYC).", "LAK single points along a jump, with their models in local orbitals, in the DFT code (127 atoms): 7,075 s on 32 vCPUs (AMD EPYC).", "r²SCAN residual resistivity in the DFT code (127 atoms): 1,364 s on 16 vCPUs (Intel Xeon)."]}